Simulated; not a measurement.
{"formula": "BaDy2PdO5", "space_group": "P4/mbm", "property": "point defect", "of": {"defect": "N on O's site", "site": ["O", "8k", 0.3591, 0.8591, 0.259]}, "method": {"name": "DD-RSH-CAM supercell at one k-point, with the atoms held where r²SCAN left them after a search in PBEsol, and corrected for its size", "program": "VASP 6.6.1, with our DFT code for the band gap and the permittivities, and pydefect 0.10.1 for the correction", "known_error": "Four deep acceptors' levels were 0.4 to 1.2 eV deeper than measured."}, "notes": ["Each charge's spin was chosen at a k-point that splits degenerate levels, and in PBEsol unless another came close there, so a higher one may be the true one. Only the nearest neighbours are listed, so longer bonds may be left out.", "The remaining notes are on the crystal's structure and ground state.", "Dy is calculated as trivalent, with its 4f electrons held in the core, so their moment and levels are left out. Its PAW file is pslibrary's, regenerated with an added f projector that was set by agreement with VASP.", "The gap in r²SCAN is usually too narrow, but the 4f levels that are left out, above all Pr's and Tb's, can really lie inside a wide gap, and make the real one narrower still."], "caution": "Some of these results are doubtful; see the notes after them.", "structure": {"cell": {"a": 6.512, "c": 5.855}, "sites": [["Ba", "2a", 0, 0, 0], ["Dy", "4h", 0.1731, 0.6731, 0.5], ["Pd", "2d", 0, 0.5, 0], ["O", "2b", 0, 0, 0.5], ["O", "8k", 0.3591, 0.8591, 0.259]], "relaxed_in": "r²SCAN", "starting_structure": "a measured one from the Crystallography Open Database"}, "values": {"host_band_gap_eV": 5.13, "stable_charges": [1, 0, -1], "transition_levels": [{"charges": "+1/0", "above_valence_band_eV": 1.49, "below_conduction_band_eV": 3.64}, {"charges": "0/-1", "above_valence_band_eV": 2.31, "below_conduction_band_eV": 2.82}]}, "ground_state": {"method": "r²SCAN", "program": "our DFT code", "energy_above_hull_meV_per_atom": 0, "magnetic_order_without_4f_moments": "none"}, "notes_on_the_results": {"notes": ["Charges from +1 to −1 were calculated, in a supercell of 72 atoms whose images lie 10.9 Å apart. There, at one mean-value k-point, away from Γ, VASP relaxed ten defect structures with PBEsol, and then, with r²SCAN, the best at each charge that the defect held. A relaxation stops, often at its first step in the second functional, once it is predicted to gain under 4 meV more in the first or 8 meV in the second, and that gain is counted. One that runs out of steps may have up to 50 meV left. The size correction (after Kumagai and Oba) uses a static permittivity of 23. Of two sites it is on the one that is lowest at a charge of −1, by 1.18 eV in PBEsol. Its other charges were started only there, and on another site its levels may differ.", "VASP then ran DD-RSH-CAM on four of the defect's structures and on the perfect cell, with the atoms held. Those are the states that were stable in r²SCAN or might become so, and the hybrid hasn't tested any other charge. The valence-band top is the perfect cell's highest level, moved by r²SCAN's step from its k-point to the true top, and the gap of 5.1 eV is DD-RSH-CAM's by our DFT code. The 4f electrons of Dy are held in the core, so any band edge, level or trapping that they would bring is left out. DD-RSH-CAM's share of exact exchange falls from 100% at short range to 20% at long range, which is the inverse of the crystal's electronic permittivity, and is half way between at 0.3 Å. Where a band edge is made of d levels whose shell isn't full, DD-RSH-CAM's gap can be far too wide: by 1 to 3 eV in the monoxides from MnO to NiO (Liu et al., 2020, J. Phys.: Condens. Matter 32, 015502). In our tests it is 0.7 eV too wide in TiO₂, whose shell is empty, and in LiCoO₂, whose cobalt has no moment, it is 6.5 eV where HSE06 gives 4.2.", "As the Fermi level rises through the gap, the defect's charge goes from +1 to 0, then −1. (+1/0) lies 1.49 eV above the valence-band top and 3.64 eV below the conduction-band bottom. (0/−1) lies 2.31 eV above the valence-band top and 2.82 eV below the conduction-band bottom.", "Counting from the valence-band top, the study from r²SCAN's energies, in HSE06's gap of 3.9 eV, has (+1/0) at 1.01 eV; (0/−1) at 1.79 eV. That puts (+1/0) 2.88 eV and (0/−1) 2.09 eV below HSE06's conduction-band bottom.", "At a charge of −1, it has 1 Pd at 1.97 Å, 3 Dy at 2.17 to 2.48 Å and 2 Ba at 2.88 Å, where O had 1 Pd at 2.00 Å, 3 Dy at 2.22 to 2.49 Å and 2 Ba at 2.93 Å. At a charge of 0, with one unpaired electron and 64% of the atoms' spin on one N, it has 1 Pd at 1.91 Å, 3 Dy at 2.26 to 2.57 Å and 2 Ba at 2.91 Å, where O had 1 Pd at 2.00 Å, 3 Dy at 2.22 to 2.49 Å and 2 Ba at 2.93 Å. At a charge of +1, with two unpaired electrons and 64% of the atoms' spin on one N, it has 1 Pd at 1.84 Å, 3 Dy at 2.38 to 2.73 Å and 2 Ba at 2.93 Å, where O had 1 Pd at 2.00 Å, 3 Dy at 2.22 to 2.49 Å and 2 Ba at 2.93 Å."]}, "run_times": {"this_property": ["Our DFT code, r²SCAN DFPT permittivity and Born charges with their ground state (18 atoms, 54 k-points, 96-point k-mesh for the field's response in a reduced basis): 2.0 min on 16 vCPUs (AMD EPYC).", "Our DFT code, RPA@r²SCAN dielectric matrix at one q-point with its ground state (18 atoms, 2 k-points, 1,036 empty bands, 150 eV screening cutoff): 24 s on 16 vCPUs (Intel Xeon).", "Our DFT code, DD-RSH-CAM single point (18 atoms, 36 k-points): 74 s on 16 vCPUs (Intel Xeon).", "Our DFT code, DD-RSH-CAM's screened stand-in single point with band energies (18 atoms, 36 k-points, bands at 6 k-points): 4.4 min on 16 vCPUs (Intel Xeon).", "Our DFT code, r²SCAN single point (18 atoms, 36 k-points): 13 s on 4 vCPUs (Intel Xeon).", "Our DFT code, HSE06 single point with band energies (18 atoms, 36 k-points, bands at 6 k-points): 2.6 min on 16 vCPUs (Intel Xeon).", "Our DFT code, r²SCAN single point with band energies (18 atoms, 5×5×5 k-mesh, bands at 4 k-points): 21 s on 4 vCPUs (Intel Xeon).", "Our DFT code, r²SCAN DFPT Γ-point phonons, permittivity and Born charges with their ground state (18 atoms, 54 k-points, 96-point k-mesh for the field's response in a reduced basis): 4.4 min on 16 vCPUs (AMD EPYC).", "pydefect, finite-size charge corrections, 17 runs: 2 to 3 s each on 4 vCPUs (AMD EPYC), summing to 42 s.", "Its runs, timed or not, include those on the perfect crystal, and the semilocal search for the defect's structures."]}}